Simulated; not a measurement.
{"formula": "YCuF6", "space_group": "R-3", "property": "band gap and magnetic moments under pressure", "method": {"name": "r²SCAN, from cells of slightly less and more volume with the shape and atoms relaxed, at 0 K", "program": "dft", "known_error": "In our tests of r²SCAN on nine mostly stiff crystals without moments, the gap's dE/d ln V was on average 1.0 eV from the measured one and its dE/dP 7 meV per GPa, though a soft crystal's error per GPa can be many times that, and those tests say nothing of a magnet's slopes."}, "notes": ["The remaining notes are on the crystal's structure and ground state.", "r²SCAN can choose the wrong magnetic order, or give one to a crystal that really has none."], "caution": "Some of these results are doubtful; see the notes after them.", "structure": {"cell": {"a": 5.182, "c": 14.184}, "sites": [["Y", "3a", 0, 0, 0], ["Cu", "3b", 0, 0, 0.5], ["F", "18f", 0.0155, 0.3022, 0.5775]], "relaxed_in": "r²SCAN", "starting_structure": "a calculated one from the Alexandria database"}, "values": {"gap_slope_with_pressure_meV_per_GPa": -22.9, "gap_slope_with_log_volume_eV": 0.4, "least_direct_gap_slope_with_log_volume_eV": 0.36, "log_moment_slope_with_log_volume": -0.02, "hydrostatic_bulk_modulus_GPa": 17.3}, "ground_state": {"method": "r²SCAN", "program": "dft", "energy_above_hull_meV_per_atom": 58, "band_gap_eV": 2.29, "magnetic_order": "antiferromagnetic"}, "notes_on_the_results": {"notes": ["With 2% less and more volume (steps of 0.02 in ln V), and the shape and atoms relaxed, in the same magnetic order, the pressure changes by +0.38 and −0.31 GPa, which is a bulk modulus of 17.3 GPa. Each 1% of volume changes a by 0.54% and c by −0.08%.", "The r²SCAN gap changes by −8 meV when squeezed and by +8 meV when stretched, so dE/d ln V is 0.40 eV and dE/dP is −22.9 meV per GPa.", "The least direct gap changes by −7 meV when squeezed and by +7 meV when stretched, so its dE/d ln V is 0.36 eV and its dE/dP is −20.6 meV per GPa.", "The integral of the spin density's size, which is 0.26 μB per atom, changes by +0.04% when squeezed and by −0.05% when stretched, so d ln m/d ln V is −0.02.", "A slope of under 1 eV in the volume is within the method's error, so even its sign is unsure.", "The remaining notes are on the crystal's structure and ground state.", "Without a U, the gap in r²SCAN of a compound with moments on an open d shell can be several times too narrow."]}, "run_times": {"this_property": ["r²SCAN relaxation in a fixed cell, 9 runs (16 atoms, 196 k-points, spin-polarised): from 27 s (1 step) to 55 s (4 steps) on 16 vCPUs (AMD EPYC), summing to 6.4 min.", "r²SCAN single point with band energies, 3 runs (16 atoms, 196 k-points, spin-polarised): from 22 s (bands at 89 k-points) to 26 s (bands at 95 k-points) on 16 vCPUs (AMD EPYC), summing to 74 s.", "Together these used 2.0 vCPU-hours."]}}